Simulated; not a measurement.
{"material": "amorphous Hf₇₆Ti₁₃La₁₁ oxide", "family": "amorphous high-κ oxides", "design": {"base": "Hf", "second": "Ti", "second_percent": 13, "third": "La", "third_percent": 11, "fourth": null, "fourth_percent": 0, "nitrogen": 0}, "nominal_atomic_percent": {"Hf": 25.81, "La": 3.74, "O": 66.04, "Ti": 4.41}, "method": "One cell of this glass, which learned potentials quenched from the melt and DFT then relaxed. One cell's values scatter about the glass's. Springs kept the hot anions from pairing. So fast a quench leaves more disorder than a real glass has, and the composition may really crystallise or unmix. VASP then calculated the cells in r²SCAN+rVV10 at one k-point, without spin. A learned potential proposes how the ions follow a strain or a field, and directions in which it slides are pinned. That can leave one cell's modulus a fifth too high. The moduli are Voigt's averages, an upper bound. Neighbours are counted within 1.32 times the cation's usual distance to its three nearest anions, and their means are over the cations. The mean bond length averages each kind of bond's median. The formation energy is from the elements' crystals and molecules, with no correction. The electrons' responses are plain r²SCAN's. The spectrum is of independent electrons on a finer mesh, with the empty bands raised by HSE06's shift. Tauc's line is fitted where α is 30,000 to 200,000 per cm, and no gap is given where it ends well below the cells' lowest transitions. The index is at 633 nm, from ε∞ in a finite field, with that spectrum's dispersion.", "check_against_measurements": {"summary": "Against measurements on dense films and bulk glasses of oxides and oxynitrides, this method's mean error, and its root-mean-square error in a change, were: density 1% low and 5% (45 cases); Young's modulus 18% low and 21% (29 cases); index 1% high and 3% (34 cases); dielectric constant κ 3% low and 37% (76 cases); Tauc gap 13% low and 23% (31 cases, and 1 with no value). Over amorphous materials of all sorts, they were 1% high and 2% for 50 bond lengths, and 1% high and 13% for 53 coordination numbers. No formation energy or thermal conductivity was compared.", "properties": {"density": {"bar": "met", "least_change_taken_as_resolved": "12%"}, "Young's modulus": {"bar": "missed, with an error in a change of 21% (23% among films), against a bar of 11% and 64% for predicting no change", "least_change_taken_as_resolved": "26%"}, "refractive index": {"bar": "missed, with an error in a change of 4.1% among films, against a bar of 3.5% and 19% for predicting no change", "least_change_taken_as_resolved": "7%"}, "dielectric constant κ": {"bar": "missed, with an error in a change of 37% (45% among films), against a bar of 15% and 90% for predicting no change", "least_change_taken_as_resolved": "57%"}, "Tauc gap": {"bar": "missed, with an error in a change of 23%, against a bar of 9% and 39% for predicting no change", "least_change_taken_as_resolved": "26%"}, "mean bond length": {"bar": "missed, with an error in a change of 2.7% among films, against a bar of 2% and 22% for predicting no change", "least_change_taken_as_resolved": "4%"}, "mean coordination number": {"bar": "missed, with an error in a change of 13% (15% among films), against a bar of 10% and 69% for predicting no change", "least_change_taken_as_resolved": "17%"}}}, "atoms_in_the_cell": {"Hf": 26, "La": 4, "O": 68, "Ti": 5}, "density_g_per_cm3": 8.561, "youngs_modulus_gpa": 151.547, "mean_coordination": 6.6, "mean_bond_length_angstrom": 2.17, "formation_energy_ev_per_atom": -3.711, "static_dielectric_constant": 20.614, "refractive_index": 2.143, "tauc_gap_ev": 4.641, "bulk_modulus_gpa": 140.577, "shear_modulus_gpa": 57.39, "electronic_dielectric_constant": 4.444, "hse06_gap_between_levels_at_gamma_ev": 4.239, "failures": [], "structure_from_the_learned_potential": {"cubic_cell_side_angstrom": 10.836, "positions_angstrom": {"Hf": [[1.594, 6.793, 3.687], [4.571, 0.525, 9.902], [10.785, 3.661, 10.396], [5.523, 0.013, 5.13], [9.845, 5.851, 1.808], [8.187, 2.829, 2.217], [5.64, 2.773, 7.892], [3.5, 5.428, 8.822], [4.689, 8.38, 7.956], [9.431, 0.277, 4.719], [8.104, 0.538, 10.423], [10.542, 9.733, 8.868], [4.953, 2.523, 2.537], [9.66, 7.952, 4.924], [0.222, 4.77, 6.599], [2.423, 5.031, 1.163], [3.949, 4.72, 5.515], [7.733, 9.444, 7.008], [0.388, 6.701, 9.165], [3.924, 10.198, 2.508], [7.67, 2.958, 5.521], [4.567, 7.239, 3.141], [3.012, 8.189, 0.044], [2.22, 1.972, 8.004], [5.769, 5.016, 0.433], [9.609, 1.967, 7.815]], "La": [[7.299, 9.33, 2.452], [1.381, 2.622, 3.924], [0.173, 9.358, 1.571], [7.352, 5.811, 7.64]], "O": [[0.554, 3.203, 8.349], [1.682, 5.916, 7.603], [0.401, 0.623, 8.05], [1.747, 7.033, 1.156], [9.431, 9.58, 3.422], [7.424, 10.178, 4.933], [9.791, 3.58, 1.297], [9.337, 7.959, 9.233], [1.834, 4.164, 5.489], [8.801, 7.637, 1.094], [4.206, 1.328, 8.065], [8.64, 10.617, 8.474], [10.576, 7.359, 3.026], [7.126, 6.159, 10.222], [0.609, 0.361, 4.475], [9.894, 10.379, 10.661], [4.756, 6.407, 7.512], [6.64, 3.211, 3.687], [6.031, 1.685, 6.049], [4.091, 3.876, 1.255], [8.995, 2.135, 3.959], [8.289, 4.963, 2.607], [6.517, 3.265, 1.121], [3.215, 5.731, 2.969], [2.484, 10.074, 0.988], [2.187, 1.251, 6.195], [2.532, 1.2, 9.895], [2.971, 7.477, 8.95], [5.571, 0.616, 3.18], [8.039, 0.914, 1.544], [0.076, 6.34, 5.346], [7.208, 9.551, 0.02], [3.481, 10.615, 4.535], [10.229, 5.618, 10.686], [1.061, 8.61, 5.132], [3.413, 3.732, 7.572], [1.72, 5.094, 9.968], [3.929, 3.296, 4.137], [5.312, 9.004, 3.808], [9.683, 9.64, 6.147], [2.95, 9.156, 6.817], [6.721, 8.195, 8.47], [0.447, 8.169, 7.685], [0.522, 0.908, 1.679], [0.809, 5.033, 2.614], [5.992, 6.197, 2.116], [3.998, 6.128, 10.83], [9.958, 3.172, 6.152], [6.39, 1.324, 9.454], [7.723, 3.188, 7.682], [9.345, 2.241, 9.826], [4.625, 8.559, 1.391], [1.533, 3.135, 0.717], [9.907, 5.561, 8.072], [5.272, 4.27, 9.328], [4.609, 0.898, 0.975], [0.956, 8.616, 10.144], [5.736, 4.152, 6.401], [5.661, 9.713, 6.792], [2.899, 6.629, 5.348], [8.248, 7.611, 6.396], [2.949, 1.458, 2.602], [7.953, 7.345, 3.837], [4.356, 9.438, 9.641], [8.541, 1.135, 6.329], [8.014, 4.994, 5.354], [5.41, 6.048, 4.627], [2.753, 8.405, 3.151]], "Ti": [[7.148, 5.738, 3.898], [2.001, 10.4, 5.48], [1.853, 7.671, 6.582], [7.888, 7.868, 10.311], [2.049, 1.254, 0.964]]}}, "structure_relaxed_by_dft": {"cubic_cell_side_angstrom": 10.816, "positions_angstrom": {"Hf": [[1.581, 6.761, 3.693], [4.549, 0.524, 9.888], [10.762, 3.668, 10.367], [5.503, 0.012, 5.117], [9.811, 5.848, 1.807], [8.183, 2.817, 2.212], [5.64, 2.747, 7.877], [3.498, 5.411, 8.799], [4.691, 8.368, 7.947], [9.418, 0.278, 4.699], [8.097, 0.547, 10.4], [10.525, 9.707, 8.838], [4.947, 2.509, 2.523], [9.655, 7.945, 4.919], [0.228, 4.755, 6.586], [2.414, 5.029, 1.17], [3.949, 4.709, 5.495], [7.715, 9.443, 6.979], [0.391, 6.685, 9.148], [3.893, 10.171, 2.519], [7.664, 2.944, 5.51], [4.546, 7.231, 3.157], [3.009, 8.174, 0.039], [2.216, 1.97, 7.985], [5.745, 5.008, 0.433], [9.593, 1.961, 7.795]], "La": [[7.275, 9.316, 2.437], [1.342, 2.613, 3.916], [0.177, 9.325, 1.564], [7.337, 5.795, 7.626]], "O": [[0.554, 3.198, 8.33], [1.677, 5.9, 7.586], [0.422, 0.613, 8.023], [1.747, 7.036, 1.178], [9.414, 9.553, 3.417], [7.415, 10.179, 4.92], [9.762, 3.595, 1.278], [9.317, 7.943, 9.202], [1.834, 4.192, 5.444], [8.78, 7.629, 1.085], [4.191, 1.318, 8.041], [8.634, 10.62, 8.446], [10.555, 7.348, 3.024], [7.102, 6.152, 10.198], [0.614, 0.341, 4.446], [9.879, 10.357, 10.629], [4.76, 6.392, 7.501], [6.64, 3.16, 3.678], [6.037, 1.664, 6.058], [4.083, 3.881, 1.262], [9.021, 2.14, 3.941], [8.274, 4.94, 2.62], [6.51, 3.265, 1.121], [3.209, 5.709, 2.985], [2.469, 10.054, 0.981], [2.172, 1.28, 6.159], [2.529, 1.212, 9.88], [2.959, 7.457, 8.918], [5.545, 0.594, 3.16], [8.021, 0.899, 1.546], [0.069, 6.322, 5.331], [7.184, 9.542, 0.009], [3.467, 10.592, 4.547], [10.224, 5.626, 10.677], [1.057, 8.583, 5.137], [3.396, 3.728, 7.54], [1.713, 5.094, 9.949], [3.945, 3.274, 4.134], [5.299, 8.985, 3.833], [9.673, 9.633, 6.146], [2.946, 9.157, 6.82], [6.707, 8.197, 8.458], [0.451, 8.149, 7.665], [0.496, 0.922, 1.672], [0.798, 5.026, 2.606], [5.974, 6.185, 2.121], [3.983, 6.124, 10.81], [9.976, 3.136, 6.119], [6.373, 1.316, 9.437], [7.73, 3.173, 7.666], [9.323, 2.231, 9.811], [4.611, 8.542, 1.403], [1.525, 3.144, 0.721], [9.89, 5.532, 8.065], [5.251, 4.253, 9.316], [4.583, 0.919, 0.97], [0.961, 8.588, 10.117], [5.741, 4.128, 6.388], [5.641, 9.687, 6.766], [2.915, 6.63, 5.346], [8.228, 7.612, 6.375], [2.932, 1.448, 2.606], [7.946, 7.329, 3.83], [4.342, 9.412, 9.634], [8.528, 1.125, 6.307], [8.011, 4.977, 5.344], [5.405, 6.032, 4.629], [2.741, 8.396, 3.167]], "Ti": [[7.136, 5.736, 3.896], [1.985, 10.385, 5.493], [1.87, 7.652, 6.583], [7.863, 7.864, 10.277], [2.034, 1.261, 0.967]]}}, "run_times": ["melt and quench on the learned potential PET-MAD-S 1.6 (with VASP's single points, to correct its pressure), 6 runs (98 to 103 atoms): 4,919 to 9,970 s each on 4 vCPUs (AMD EPYC, Intel Xeon).", "r²SCAN+rVV10 relaxation in VASP, 6 runs (98 to 103 atoms): 814 to 2,380 s each on 16 vCPUs (AMD EPYC).", "r²SCAN response to a field in VASP, 4 runs (100 to 103 atoms): 2,932 to 3,840 s each on 16 vCPUs (AMD EPYC).", "r²SCAN+rVV10 force constants in VASP, 4 runs (100 to 103 atoms): 713 to 1,452 s each on 16 vCPUs (AMD EPYC, Intel Xeon).", "r²SCAN+rVV10 elastic constants in VASP, 6 runs (98 to 103 atoms): 1,096 to 3,545 s each on 16 vCPUs (AMD EPYC).", "HSE06 levels in VASP, 4 runs (100 to 103 atoms): 343 to 579 s each on 16 vCPUs (AMD EPYC).", "r²SCAN optical spectrum in VASP, 4 runs (100 to 103 atoms): 1,116 to 1,458 s each on 16 vCPUs (AMD EPYC)."]}